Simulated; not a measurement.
{"formula": "KTlO2", "space_group": "R-3m", "property": "point defect", "of": {"defect": "K on Tl's site"}, "method": {"name": "HSE06 supercell at one k-point, with the atoms held where r²SCAN left them after a search in PBEsol, and corrected for its size", "program": "VASP 6.6.1, with our DFT code for the band gap and the permittivities, and pydefect 0.10.1 for the correction", "known_error": "This sort of defect wasn't checked systematically, but donors' levels deeper than 0.1 eV were 0.3 eV from measured ones on average, and anion vacancies' 0.5 eV; it binds localised holes less deeply than our study in r²SCAN, by up to 2 eV in the widest gaps."}, "notes": ["Charges from 0 to −2 were calculated, in a supercell of 64 atoms whose images lie 10.0 Å apart. There, at one mean-value k-point, away from Γ, VASP relaxed ten defect structures with PBEsol, and then, with r²SCAN, the best at each charge that the defect held. A relaxation stops, often at its first step in the second functional, once it is predicted to gain under 4 meV more in the first or 8 meV in the second, and that gain is counted. One that runs out of steps may have up to 50 meV left. The size correction (after Kumagai and Oba) uses a static permittivity of 7.9 to 15.1 by axis.", "Only the nearest neighbours are listed, so longer bonds may be left out.", "The remaining notes are on the crystal's structure and ground state.", "The gap in r²SCAN is typically 20 to 30% too narrow, by our tests."], "structure": {"cell": {"a": 3.449, "c": 18.302}, "sites": [["K", "3a", 0, 0, 0], ["Tl", "3b", 0, 0, 0.5], ["O", "6c", 0, 0, 0.232]], "relaxed_in": "r²SCAN", "starting_structure": "a calculated one from the Materials Project"}, "values": {"host_band_gap_eV": 2.08, "stable_charges": [0, -1, -2], "further_charges_may_be_stable": true, "transition_levels": [{"charges": "0/-1", "above_valence_band_eV": null, "below_conduction_band_eV": null}, {"charges": "-1/-2", "above_valence_band_eV": 1.04, "below_conduction_band_eV": 1.04}]}, "ground_state": {"method": "r²SCAN", "program": "our DFT code", "energy_above_hull_meV_per_atom": 0, "magnetic_order": "none"}, "notes_on_the_results": {"notes": ["VASP then ran HSE06 on two of the defect's structures and on the perfect cell, with the atoms held. Those are the states that were stable in r²SCAN or might become so, and the hybrid hasn't tested any other charge. The valence-band top is the perfect cell's highest level, moved by r²SCAN's step from its k-point to the true top, and the gap of 2.1 eV is HSE06's by our DFT code. These values leave out spin–orbit coupling, which narrows the ground state's gap by 0.05 eV.", "As the Fermi level rises through the gap, the defect's charge goes from 0 to −1, then −2. (0/−1) isn't settled: at a charge of 0, a further hole may well be held like the one before it, but this method can't show by how much. (−1/−2) lies 1.04 eV above the valence-band top and 1.04 eV below the conduction-band bottom. It isn't known whether the defect can turn positive.", "Counting from the valence-band top, the study from r²SCAN's energies, in the same gap, has (0/−1) not settled; (−1/−2) at 1.20 eV. That study's energy at a charge of −1 isn't plain r²SCAN's, whose self-interaction tends to spread a carrier. The trapped hole's energy is taken from its orbital, as calculated in the same structure without that carrier.", "At a charge of −2, it has 6 O at 2.57 Å, where Tl had 6 O at 2.32 Å. At a charge of −1, with one unpaired electron and 80% of the atoms' spin on one O, it has 6 O at 2.54 to 2.56 Å, where Tl had 6 O at 2.32 Å.", "With self-interaction taken out, the study in r²SCAN traps a hole 1.20 eV from the valence-band top, at a charge of −1. Methods can differ by half an eV or more on such a carrier, even on one structure."]}, "run_times": {"this_property": ["Our DFT code, r²SCAN single point (4 atoms, 196 k-points): 5 s on 4 vCPUs (AMD EPYC).", "Our DFT code, HSE06 single point (4 atoms, 256 k-points): 10 s on 16 vCPUs (AMD EPYC).", "Our DFT code, r²SCAN single point with band energies (4 atoms, 432 k-points, bands at 4 k-points): 5 s on 4 vCPUs (AMD EPYC).", "Our DFT code, r²SCAN DFPT Γ-point phonons, permittivity and Born charges with their ground state (4 atoms, 432 k-points, further k-points of its own for the field's response): 13 s on 16 vCPUs (AMD EPYC).", "pydefect, finite-size charge corrections, 15 runs: 2 to 3 s each on 4 vCPUs, summing to 31 s.", "Its runs, timed or not, include those on the perfect crystal, and the semilocal search for the defect's structures."]}}